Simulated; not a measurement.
{"formula": "SrCo2Al9", "space_group": "P6/mmm", "property": "electron–phonon coupling and superconductivity", "method": {"name": "Harmonic phonons and their coupling to the electrons by linear response in r²SCAN, without spin–orbit coupling, and then the isotropic Eliashberg equations, with an assumed μ* of 0.13, the conventional value (arXiv:cond-mat/9604124), which we take at the phonons' root mean square energy", "program": "dft", "known_error": "In our tests on 39 superconductors it gave 0.3 to 5.5 times the measured transition temperature, and typically 1.3 times, on 20 its λ was typically 1.5 times the value inferred from experiment, and a few metals that hardly superconduct, or don't, got transitions of up to 12 K."}, "notes": ["The mesh of phonons stands for a supercell 12 Å wide. The electrons' smearing of 0.4 eV, with which the phonons were calculated, can hide a weak charge-density wave. For the sums over the Fermi surface, the phonons and their coupling were interpolated onto a much denser mesh.", "A transition temperature of zero means that none was found down to 0.1 K."], "caution": "Some of these results are doubtful; see the notes after them.", "structure": {"cell": {"a": 7.85, "c": 3.899}, "sites": [["Sr", "1a", 0, 0, 0], ["Co", "2c", "1/3", "2/3", 0], ["Al", "3f", 0.5, 0, 0], ["Al", "6m", 0.2152, 0.4304, 0.5]], "relaxed_in": "r²SCAN", "starting_structure": "a calculated one from the Materials Project"}, "values": {"electron_phonon_coupling_lambda": 0.12, "lambda_by_the_element_that_moves": {"Sr": 0.02, "Co": 0.02, "Al": 0.08}, "three_lowest_branches_share_of_lambda_percent": 17, "most_strongly_coupled_share_of_the_zone_that_gives_half_of_lambda_percent": 33, "superconducting_temperature_K": 0.0, "superconducting_temperature_at_other_mu_star_K": {"0.10": 0, "0.16": 0}, "superconducting_temperature_anisotropic_K": 0.0, "sommerfeld_coefficient_with_phonon_enhancement_mJ_per_K2_per_mol_of_formula_units": 4.1, "states_of_both_spins_at_fermi_level_per_eV_per_atom": 0.13, "plasma_energy_eV": 3.3, "root_mean_square_fermi_speed_1e6_m_per_s": 0.75, "coupling_weighted_logarithmic_mean_phonon_energy_meV": 23, "coupling_weighted_root_mean_square_phonon_energy_meV": 29, "lambda_times_mean_square_phonon_energy_meV2": 110, "phonon_energy_below_which_half_of_lambda_lies_meV": 29, "highest_phonon_energy_meV": 60}, "measured": ["The measured Sommerfeld coefficient is 4.99 mJ/K² per mole of formula units, at low temperatures, from the heat capacity, on single crystals (Ryżyńska et al., Journal of Solid State Chemistry, 2020).", "A measured coefficient includes the enhancement of the electrons' mass by phonons and by spin fluctuations.", "Measured: Sommerfeld coefficient 0.416 mJ/(K² mol of atoms) (at low temperatures, from the heat capacity, on single crystals)."], "ground_state": {"method": "r²SCAN", "program": "dft", "energy_above_hull_meV_per_atom": 0, "magnetic_order": "none"}, "notes_on_the_results": {"notes": ["With an eighth of the points on the mesh for the Fermi surface, λ comes out 1% lower. The full mesh's density of states is within 3% of the converged one. The phonons' own mesh wasn't refined. At q = (0, 0, 0.5) and q = (0.5, 0, 0.5) in the reciprocal axes of the cell that is given, where a distortion would double the primitive cell, the phonons are merely interpolated, so an instability there could be missed."]}, "run_times": {"this_property": ["r²SCAN single point, 2 runs (12 atoms): 8 s (54 k-points) and 21 s (637 k-points) on 4 vCPUs (Intel Xeon).", "r²SCAN relaxation (12 atoms, 250 k-points, 2 steps): 4 s on 16 vCPUs (AMD EPYC).", "r²SCAN DFPT electron–phonon coupling with its ground state, Boltzmann resistivity and Eliashberg equations (12 atoms, 324 k-points, 12-point q-mesh, 6,144-point fine k- and q-mesh): 16 min on 60 vCPUs (Intel Xeon).", "Together these used 16 vCPU-hours."]}}